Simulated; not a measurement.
{"material": "amorphous Y₀.₉Ti₀.₁O₁.₅₅ on GaN", "family": "amorphous insulators on GaN and silicon carbide", "design": {"channel": "GaN", "host": "Y", "guest": "Ti", "share": 0.1, "nitrogen": 0}, "what": "one periodic stack of amorphous Y₀.₉Ti₀.₁O₁.₅₅ and GaN(0001), with two interfaces", "formula": "Ga120Ti4Y36H18N120O71", "method": "Quenched from the melt with the learned potential PET-MAD, and partly relaxed in r²SCAN with the channel's inner planes held. The barriers use this stack's line-up, HSE06 edges for the channel, and dielectric-dependent PBE0 edges for the vibrating glass. The channel is two mirrored halves, whose backs are capped with hydrogen and face each other across a gap.", "check_against_measurements": {"summary": "Barriers for holes were compared with 18 photoemission values from three groups, mostly of simple oxides on GaN. A change of insulator within one group's values was 0.63 eV off, against 1.03 eV for predicting no change, but among the metal oxides alone it was hardly better than predicting no change. Barriers for electrons failed the same check (1.6 eV off, no better than no change), and oxynitrides, the interface's own dipole and the other properties are unchecked.", "properties": {"barrier for holes": {"bar": "missed, with an error in a change of 0.63 eV, where 0.5 was allowed and predicting no change gives 1.03", "least_change_taken_as_resolved": "0.65 eV"}}, "failed": {"barrier for electrons": "an error in a change of 1.63 eV, against a bar of 0.50 and 1.60 for predicting no change"}}, "known_limit": "Against 12 measured cases on GaN and SiC, ten of this method's conduction edges were within about 0.8 eV, as often high as low. MgO's was about 3 eV too low, and that of an oxide of Al and Ti 1.5 eV too high. So a change in the barrier for electrons between insulators was no better than predicting none.", "caveats": ["By our own rule, a cell is partly crystallised if its cations' strongest Bragg peak is over half a perfect crystal's. Glassy ones have 0.15 to 0.4 of it, and some lie between.", "The hybrid's gaps of these glasses can miss those of real films by about 2 eV either way. Silica's is 9.9 eV against a measured 8.9 (Afanas'ev and Stesmans, 2000), and MgO's barriers on GaN are 2.3 eV for holes and 0.1 for electrons, against a measured 1.2 and 2.8 (Supardan and colleagues, 2019)."], "quench_ps": 13.8, "partly_crystallised": false, "strongest_bragg_peak_of_the_cations": 0.44, "barriers_ev": {"electrons": 1.635, "holes": 0.953}, "r2scan_gap_at_one_k_point_ev": 2.263, "largest_force_left_ev_angstrom": 0.076, "structure_from_learned_potential": {"lattice_angstrom": [[9.567, 5.524, 0.0], [-9.567, 5.524, 0.0], [0.0, 0.0, 47.998]], "sites_fractional": [["Ga", 0.0063, 0.5109, 0.5867], ["Ga", 0.1671, 0.8377, 0.5832], ["Ga", 0.0056, 0.0049, 0.5849], ["Ga", 0.1714, 0.3367, 0.5865], ["Ga", 0.3318, 0.6684, 0.5844], ["Ga", 0.3349, 0.1678, 0.5858], ["Ga", 0.5032, 0.5027, 0.5848], ["Ga", 0.6696, 0.836, 0.5856], ["Ga", 0.5033, 0.0022, 0.5772], ["Ga", 0.673, 0.3382, 0.585], ["Ga", 0.8373, 0.674, 0.5836], ["Ga", 0.845, 0.1706, 0.5856], ["N", 0.1689, 0.6722, 0.5706], ["N", 0.3374, 0.0042, 0.5704], ["N", 0.171, 0.1708, 0.5712], ["N", 0.3359, 0.5027, 0.5718], ["N", 0.502, 0.8344, 0.5709], ["N", 0.503, 0.3339, 0.572], ["N", 0.6665, 0.6694, 0.5707], ["N", 0.8365, 0.0022, 0.5715], ["N", 0.674, 0.1693, 0.5721], ["N", 0.8381, 0.5053, 0.5712], ["N", 0.0029, 0.8395, 0.5701], ["N", 0.0066, 0.3421, 0.5722], ["Ga", 0.1661, 0.6664, 0.5305], ["Ga", 0.3321, 0.0007, 0.5295], ["Ga", 0.167, 0.1673, 0.5308], ["Ga", 0.3333, 0.4993, 0.531], ["Ga", 0.5002, 0.8314, 0.5298], ["Ga", 0.5003, 0.3334, 0.5311], ["Ga", 0.6665, 0.6668, 0.5305], ["Ga", 0.8338, 0.0, 0.5309], ["Ga", 0.6701, 0.1692, 0.5301], ["Ga", 0.8347, 0.5012, 0.5308], ["Ga", 0.9999, 0.8343, 0.5301], ["Ga", 0.0019, 0.3356, 0.5314], ["N", 0.0, 0.5, 0.5171], ["N", 0.1667, 0.8333, 0.5171], ["N", 0.0, 0.0, 0.5171], ["N", 0.1667, 0.3333, 0.5171], ["N", 0.3333, 0.6667, 0.5171], ["N", 0.3333, 0.1667, 0.5171], ["N", 0.5, 0.5, 0.5171], ["N", 0.6667, 0.8333, 0.5171], ["N", 0.5, 0.0, 0.5171], ["N", 0.6667, 0.3333, 0.5171], ["N", 0.8333, 0.6667, 0.5171], ["N", 0.8333, 0.1667, 0.5171], ["Ga", 0.0, 0.5, 0.4763], ["Ga", 0.1667, 0.8333, 0.4763], ["Ga", 0.0, 0.0, 0.4763], ["Ga", 0.1667, 0.3333, 0.4763], ["Ga", 0.3333, 0.6667, 0.4763], ["Ga", 0.3333, 0.1667, 0.4763], ["Ga", 0.5, 0.5, 0.4763], ["Ga", 0.6667, 0.8333, 0.4763], ["Ga", 0.5, 0.0, 0.4763], ["Ga", 0.6667, 0.3333, 0.4763], ["Ga", 0.8333, 0.6667, 0.4763], ["Ga", 0.8333, 0.1667, 0.4763], ["N", 0.1667, 0.6667, 0.463], ["N", 0.3333, 1.0, 0.463], ["N", 0.1667, 0.1667, 0.463], ["N", 0.3333, 0.5, 0.463], ["N", 0.5, 0.8333, 0.463], ["N", 0.5, 0.3333, 0.463], ["N", 0.6667, 0.6667, 0.463], ["N", 0.8333, 1.0, 0.463], ["N", 0.6667, 0.1667, 0.463], ["N", 0.8333, 0.5, 0.463], ["N", 0.0, 0.8333, 0.463], ["N", 1.0, 0.3333, 0.463], ["Ga", 0.1667, 0.6667, 0.4222], ["Ga", 0.3333, 1.0, 0.4222], ["Ga", 0.1667, 0.1667, 0.4222], ["Ga", 0.3333, 0.5, 0.4222], ["Ga", 0.5, 0.8333, 0.4222], ["Ga", 0.5, 0.3333, 0.4222], ["Ga", 0.6667, 0.6667, 0.4222], ["Ga", 0.8333, 1.0, 0.4222], ["Ga", 0.6667, 0.1667, 0.4222], ["Ga", 0.8333, 0.5, 0.4222], ["Ga", 0.0, 0.8333, 0.4222], ["Ga", 1.0, 0.3333, 0.4222], ["N", 0.0, 0.5, 0.4089], ["N", 0.1667, 0.8333, 0.4089], ["N", 0.0, 0.0, 0.4089], ["N", 0.1667, 0.3333, 0.4089], ["N", 0.3333, 0.6667, 0.4089], ["N", 0.3333, 0.1667, 0.4089], ["N", 0.5, 0.5, 0.4089], ["N", 0.6667, 0.8333, 0.4089], ["N", 0.5, 0.0, 0.4089], ["N", 0.6667, 0.3333, 0.4089], ["N", 0.8333, 0.6667, 0.4089], ["N", 0.8333, 0.1667, 0.4089], ["Ga", 0.0, 0.5, 0.3681], ["Ga", 0.1667, 0.8333, 0.3681], ["Ga", 0.0, 0.0, 0.3681], ["Ga", 0.1667, 0.3333, 0.3681], ["Ga", 0.3333, 0.6667, 0.3681], ["Ga", 0.3333, 0.1667, 0.3681], ["Ga", 0.5, 0.5, 0.3681], ["Ga", 0.6667, 0.8333, 0.3681], ["Ga", 0.5, 0.0, 0.3681], ["Ga", 0.6667, 0.3333, 0.3681], ["Ga", 0.8333, 0.6667, 0.3681], ["Ga", 0.8333, 0.1667, 0.3681], ["N", 0.1667, 0.6667, 0.3548], ["N", 0.3333, 1.0, 0.3548], ["N", 0.1667, 0.1667, 0.3548], ["N", 0.3333, 0.5, 0.3548], ["N", 0.5, 0.8333, 0.3548], ["N", 0.5, 0.3333, 0.3548], ["N", 0.6667, 0.6667, 0.3548], ["N", 0.8333, 1.0, 0.3548], ["N", 0.6667, 0.1667, 0.3548], ["N", 0.8333, 0.5, 0.3548], ["N", 0.0, 0.8333, 0.3548], ["N", 1.0, 0.3333, 0.3548], ["H", 0.3333, 1.0, 0.3335], ["H", 0.1667, 0.1667, 0.3335], ["H", 0.3333, 0.5, 0.3335], ["H", 0.5, 0.8333, 0.3335], ["H", 0.6667, 0.6667, 0.3335], ["H", 0.6667, 0.1667, 0.3335], ["H", 0.8333, 0.5, 0.3335], ["H", 0.0, 0.8333, 0.3335], ["H", 1.0, 0.3333, 0.3335], ["Ga", 0.0019, 0.5018, 0.0], ["Ga", 0.1671, 0.8297, 0.9986], ["Ga", 0.0001, 0.9973, 0.0008], ["Ga", 0.1635, 0.3336, 0.0093], ["Ga", 0.3323, 0.668, 0.9999], ["Ga", 0.3297, 0.1711, 0.9995], ["Ga", 0.4978, 0.5018, 0.0001], ["Ga", 0.6717, 0.8356, 0.9988], ["Ga", 0.4997, 0.0075, 0.9989], ["Ga", 0.6661, 0.3346, 0.9979], ["Ga", 0.8316, 0.6648, 0.9982], ["Ga", 0.8327, 0.1664, 0.0016], ["N", 0.1672, 0.6663, 0.0141], ["N", 0.33, 0.0024, 0.0122], ["N", 0.1642, 0.1663, 0.0146], ["N", 0.3316, 0.5012, 0.0144], ["N", 0.5027, 0.838, 0.0118], ["N", 0.5002, 0.3355, 0.0127], ["N", 0.6668, 0.6672, 0.0129], ["N", 0.8345, 1.0, 0.0139], ["N", 0.6662, 0.1697, 0.0133], ["N", 0.8323, 0.4996, 0.0123], ["N", 0.9993, 0.8293, 0.013], ["N", 0.9977, 0.3345, 0.0152], ["Ga", 0.1667, 0.667, 0.0541], ["Ga", 0.3328, 0.9996, 0.0534], ["Ga", 0.1666, 0.1643, 0.0555], ["Ga", 0.3356, 0.5027, 0.0553], ["Ga", 0.5012, 0.8348, 0.0532], ["Ga", 0.5008, 0.3337, 0.0535], ["Ga", 0.6677, 0.6674, 0.0536], ["Ga", 0.8331, 0.9993, 0.0542], ["Ga", 0.6659, 0.1673, 0.0539], ["Ga", 0.8326, 0.5001, 0.0533], ["Ga", 0.9999, 0.8317, 0.0536], ["Ga", 0.9976, 0.3337, 0.0557], ["N", 0.0, 0.5, 0.0674], ["N", 0.1667, 0.8333, 0.0674], ["N", 0.0, 0.0, 0.0674], ["N", 0.1667, 0.3333, 0.0674], ["N", 0.3333, 0.6667, 0.0674], ["N", 0.3333, 0.1667, 0.0674], ["N", 0.5, 0.5, 0.0674], ["N", 0.6667, 0.8333, 0.0674], ["N", 0.5, 0.0, 0.0674], ["N", 0.6667, 0.3333, 0.0674], ["N", 0.8333, 0.6667, 0.0674], ["N", 0.8333, 0.1667, 0.0674], ["Ga", 0.0, 0.5, 0.1082], ["Ga", 0.1667, 0.8333, 0.1082], ["Ga", 0.0, 0.0, 0.1082], ["Ga", 0.1667, 0.3333, 0.1082], ["Ga", 0.3333, 0.6667, 0.1082], ["Ga", 0.3333, 0.1667, 0.1082], ["Ga", 0.5, 0.5, 0.1082], ["Ga", 0.6667, 0.8333, 0.1082], ["Ga", 0.5, 0.0, 0.1082], ["Ga", 0.6667, 0.3333, 0.1082], ["Ga", 0.8333, 0.6667, 0.1082], ["Ga", 0.8333, 0.1667, 0.1082], ["N", 0.1667, 0.6667, 0.1216], ["N", 0.3333, 1.0, 0.1216], ["N", 0.1667, 0.1667, 0.1216], ["N", 0.3333, 0.5, 0.1216], ["N", 0.5, 0.8333, 0.1216], ["N", 0.5, 0.3333, 0.1216], ["N", 0.6667, 0.6667, 0.1216], ["N", 0.8333, 1.0, 0.1216], ["N", 0.6667, 0.1667, 0.1216], ["N", 0.8333, 0.5, 0.1216], ["N", 0.0, 0.8333, 0.1216], ["N", 1.0, 0.3333, 0.1216], ["Ga", 0.1667, 0.6667, 0.1623], ["Ga", 0.3333, 1.0, 0.1623], ["Ga", 0.1667, 0.1667, 0.1623], ["Ga", 0.3333, 0.5, 0.1623], ["Ga", 0.5, 0.8333, 0.1623], ["Ga", 0.5, 0.3333, 0.1623], ["Ga", 0.6667, 0.6667, 0.1623], ["Ga", 0.8333, 1.0, 0.1623], ["Ga", 0.6667, 0.1667, 0.1623], ["Ga", 0.8333, 0.5, 0.1623], ["Ga", 0.0, 0.8333, 0.1623], ["Ga", 1.0, 0.3333, 0.1623], ["N", 0.0, 0.5, 0.1757], ["N", 0.1667, 0.8333, 0.1757], ["N", 0.0, 0.0, 0.1757], ["N", 0.1667, 0.3333, 0.1757], ["N", 0.3333, 0.6667, 0.1757], ["N", 0.3333, 0.1667, 0.1757], ["N", 0.5, 0.5, 0.1757], ["N", 0.6667, 0.8333, 0.1757], ["N", 0.5, 0.0, 0.1757], ["N", 0.6667, 0.3333, 0.1757], ["N", 0.8333, 0.6667, 0.1757], ["N", 0.8333, 0.1667, 0.1757], ["Ga", 0.0, 0.5, 0.2164], ["Ga", 0.1667, 0.8333, 0.2164], ["Ga", 0.0, 0.0, 0.2164], ["Ga", 0.1667, 0.3333, 0.2164], ["Ga", 0.3333, 0.6667, 0.2164], ["Ga", 0.3333, 0.1667, 0.2164], ["Ga", 0.5, 0.5, 0.2164], ["Ga", 0.6667, 0.8333, 0.2164], ["Ga", 0.5, 0.0, 0.2164], ["Ga", 0.6667, 0.3333, 0.2164], ["Ga", 0.8333, 0.6667, 0.2164], ["Ga", 0.8333, 0.1667, 0.2164], ["N", 0.1667, 0.6667, 0.2298], ["N", 0.3333, 1.0, 0.2298], ["N", 0.1667, 0.1667, 0.2298], ["N", 0.3333, 0.5, 0.2298], ["N", 0.5, 0.8333, 0.2298], ["N", 0.5, 0.3333, 0.2298], ["N", 0.6667, 0.6667, 0.2298], ["N", 0.8333, 1.0, 0.2298], ["N", 0.6667, 0.1667, 0.2298], ["N", 0.8333, 0.5, 0.2298], ["N", 0.0, 0.8333, 0.2298], ["N", 1.0, 0.3333, 0.2298], ["H", 0.3333, 1.0, 0.251], ["H", 0.1667, 0.1667, 0.251], ["H", 0.3333, 0.5, 0.251], ["H", 0.5, 0.8333, 0.251], ["H", 0.6667, 0.6667, 0.251], ["H", 0.6667, 0.1667, 0.251], ["H", 0.8333, 0.5, 0.251], ["H", 0.0, 0.8333, 0.251], ["H", 1.0, 0.3333, 0.251], ["O", 0.1874, 0.978, 0.8418], ["Y", 0.4617, 0.1814, 0.937], ["O", 0.8874, 0.189, 0.6233], ["O", 0.9765, 0.6814, 0.8285], ["Y", 0.971, 0.7095, 0.703], ["O", 0.1239, 0.6415, 0.6938], ["O", 0.6625, 0.3274, 0.9589], ["O", 0.4711, 0.0281, 0.7314], ["O", 0.3739, 0.4921, 0.6785], ["O", 0.3343, 0.6714, 0.9621], ["O", 0.8202, 0.1415, 0.8476], ["Y", 0.5459, 0.6317, 0.8183], ["O", 0.4895, 0.543, 0.8584], ["O", 0.9778, 0.4286, 0.8445], ["Y", 0.0045, 0.294, 0.8785], ["Y", 0.9707, 0.5951, 0.8714], ["O", 0.831, 0.6937, 0.6209], ["O", 0.0748, 0.3359, 0.7299], ["O", 0.8847, 0.0476, 0.6724], ["Y", 0.1164, 0.0413, 0.8844], ["O", 0.8264, 0.4896, 0.6816], ["O", 0.8174, 0.1532, 0.9056], ["O", 0.5061, 0.2352, 0.8372], ["Y", 0.0067, 0.8262, 0.9382], ["O", 0.6928, 0.1931, 0.6803], ["O", 0.3234, 0.1448, 0.6238], ["Ti", 0.1764, 0.993, 0.6472], ["Y", 0.9374, 0.0699, 0.8194], ["O", 0.9047, 0.9074, 0.9049], ["O", 0.4324, 0.4187, 0.7977], ["Y", 0.1993, 0.7233, 0.6505], ["O", 0.7839, 0.7094, 0.7279], ["Y", 0.744, 0.2844, 0.8357], ["Y", 0.591, 0.2215, 0.7588], ["O", 0.7453, 0.2582, 0.7912], ["Y", 0.8384, 0.3278, 0.9374], ["O", 0.9884, 0.9204, 0.7939], ["O", 0.4996, 0.0271, 0.9602], ["Y", 0.562, 0.5493, 0.7119], ["Y", 0.9358, 0.2906, 0.7665], ["O", 0.158, 0.8011, 0.9609], ["Y", 0.27, 0.4473, 0.7738], ["O", 0.0087, 0.4835, 0.9625], ["Y", 0.2733, 0.9281, 0.7542], ["O", 0.1994, 0.8153, 0.7943], ["O", 0.4979, 0.4014, 0.9162], ["Y", 0.9116, 0.9019, 0.7495], ["O", 0.6598, 0.8379, 0.6234], ["O", 0.1639, 0.1436, 0.6665], ["O", 0.0835, 0.1633, 0.8536], ["Ti", 0.0309, 0.1831, 0.648], ["O", 0.0189, 0.5358, 0.6252], ["O", 0.0155, 0.0164, 0.6236], ["O", 0.2977, 0.9661, 0.6687], ["Y", 0.3331, 0.2057, 0.8123], ["Y", 0.2151, 0.5046, 0.7038], ["Y", 0.5267, 0.3736, 0.8718], ["O", 0.254, 0.5025, 0.9086], ["O", 0.1036, 0.199, 0.913], ["Y", 0.8949, 0.0511, 0.9355], ["O", 0.0888, 0.7987, 0.8977], ["O", 0.0805, 0.2372, 0.7917], ["O", 0.0985, 0.4971, 0.7771], ["Y", 0.6393, 0.6347, 0.9348], ["O", 0.3709, 0.1207, 0.7764], ["O", 0.0319, 0.3247, 0.6718], ["Y", 0.3579, 0.3212, 0.652], ["O", 0.3873, 0.546, 0.7358], ["Y", 0.885, 0.1798, 0.7062], ["O", 0.5832, 0.7613, 0.9065], ["Y", 0.4865, 0.6765, 0.6488], ["O", 0.9833, 0.4657, 0.9052], ["O", 0.8529, 0.1786, 0.9642], ["O", 0.6991, 0.3463, 0.6227], ["Y", 0.4835, 0.9935, 0.6873], ["Ti", 0.6879, 0.3414, 0.7003], ["Y", 0.6967, 0.518, 0.6455], ["O", 0.7801, 0.2882, 0.7302], ["O", 0.6028, 0.3817, 0.7308], ["Y", 0.3876, 0.66, 0.8784], ["O", 0.3273, 0.6777, 0.6221], ["Y", 0.5025, 0.8485, 0.9412], ["O", 0.0157, 0.9953, 0.9632], ["Y", 0.7083, 0.9377, 0.8713], ["O", 0.8577, 0.0621, 0.7449], ["O", 0.7373, 0.8518, 0.8325], ["Y", 0.8703, 0.3485, 0.6468], ["Y", 0.1486, 0.6064, 0.8156], ["O", 0.086, 0.8821, 0.7335], ["O", 0.2107, 0.685, 0.8598], ["O", 0.6872, 0.8431, 0.96], ["Y", 0.836, 0.8572, 0.6495], ["O", 0.6684, 0.6716, 0.6722], ["O", 0.5053, 0.497, 0.6237], ["Y", 0.2988, 0.3665, 0.9338], ["O", 0.3486, 0.1125, 0.8957], ["O", 0.4741, 0.5195, 0.963], ["Ti", 0.0804, 0.8501, 0.8145], ["O", 0.3199, 0.2037, 0.962], ["O", 0.0175, 0.8383, 0.6673], ["Y", 0.3192, 0.9077, 0.8738], ["O", 0.3526, 0.6172, 0.8087], ["O", 0.1696, 0.8594, 0.6208], ["O", 0.4139, 0.785, 0.6759], ["O", 0.5488, 0.3586, 0.6784], ["O", 0.3478, 0.8039, 0.9104], ["O", 0.1821, 0.3185, 0.6247], ["Y", 0.1652, 0.6298, 0.9317], ["O", 0.7406, 0.4369, 0.8693], ["O", 0.5028, 0.8917, 0.8629], ["O", 0.8218, 0.6623, 0.9589]]}, "structure_after_r2scan": {"lattice_angstrom": [[9.567, 5.524, 0.0], [-9.567, 5.524, 0.0], [0.0, 0.0, 47.998]], "sites_fractional": [["Ga", 0.0037, 0.5062, 0.5867], ["Ga", 0.1649, 0.8336, 0.5831], ["Ga", 0.0027, 0.0006, 0.5847], ["Ga", 0.1686, 0.3322, 0.5865], ["Ga", 0.3298, 0.6649, 0.5845], ["Ga", 0.3323, 0.1636, 0.5857], ["Ga", 0.5006, 0.4986, 0.5849], ["Ga", 0.667, 0.8317, 0.5856], ["Ga", 0.5017, 0.9994, 0.5774], ["Ga", 0.6712, 0.3344, 0.5849], ["Ga", 0.8345, 0.6692, 0.5838], ["Ga", 0.8422, 0.1667, 0.5854], ["N", 0.1667, 0.6683, 0.5707], ["N", 0.3351, 0.0005, 0.5705], ["N", 0.1686, 0.1669, 0.5712], ["N", 0.3336, 0.4989, 0.5719], ["N", 0.5001, 0.8314, 0.571], ["N", 0.5009, 0.3301, 0.572], ["N", 0.6644, 0.6655, 0.5708], ["N", 0.8341, 0.9984, 0.5715], ["N", 0.6724, 0.1662, 0.5719], ["N", 0.8364, 0.5017, 0.5712], ["N", 0.0005, 0.8354, 0.5703], ["N", 0.0045, 0.338, 0.5722], ["Ga", 0.1659, 0.6661, 0.5305], ["Ga", 0.3318, 0.0004, 0.5297], ["Ga", 0.1667, 0.167, 0.5309], ["Ga", 0.3329, 0.4989, 0.5311], ["Ga", 0.5001, 0.831, 0.5299], ["Ga", 0.4999, 0.333, 0.5312], ["Ga", 0.6662, 0.6663, 0.5307], ["Ga", 0.8336, 0.9996, 0.531], ["Ga", 0.6697, 0.1688, 0.5301], ["Ga", 0.8348, 0.501, 0.5309], ["Ga", 0.9993, 0.8337, 0.5302], ["Ga", 0.0017, 0.3351, 0.5314], ["N", 0.0, 0.5, 0.5171], ["N", 0.1667, 0.8333, 0.5171], ["N", 0.0, 0.0, 0.5171], ["N", 0.1667, 0.3333, 0.5171], ["N", 0.3333, 0.6667, 0.5171], ["N", 0.3333, 0.1667, 0.5171], ["N", 0.5, 0.5, 0.5171], ["N", 0.6667, 0.8333, 0.5171], ["N", 0.5, 0.0, 0.5171], ["N", 0.6667, 0.3333, 0.5171], ["N", 0.8333, 0.6667, 0.5171], ["N", 0.8333, 0.1667, 0.5171], ["Ga", 0.0, 0.5, 0.4763], ["Ga", 0.1667, 0.8333, 0.4763], ["Ga", 0.0, 0.0, 0.4763], ["Ga", 0.1667, 0.3333, 0.4763], ["Ga", 0.3333, 0.6667, 0.4763], ["Ga", 0.3333, 0.1667, 0.4763], ["Ga", 0.5, 0.5, 0.4763], ["Ga", 0.6667, 0.8333, 0.4763], ["Ga", 0.5, 0.0, 0.4763], ["Ga", 0.6667, 0.3333, 0.4763], ["Ga", 0.8333, 0.6667, 0.4763], ["Ga", 0.8333, 0.1667, 0.4763], ["N", 0.1667, 0.6667, 0.463], ["N", 0.3333, 1.0, 0.463], ["N", 0.1667, 0.1667, 0.463], ["N", 0.3333, 0.5, 0.463], ["N", 0.5, 0.8333, 0.463], ["N", 0.5, 0.3333, 0.463], ["N", 0.6667, 0.6667, 0.463], ["N", 0.8333, 1.0, 0.463], ["N", 0.6667, 0.1667, 0.463], ["N", 0.8333, 0.5, 0.463], ["N", 0.0, 0.8333, 0.463], ["N", 1.0, 0.3333, 0.463], ["Ga", 0.1667, 0.6667, 0.4222], ["Ga", 0.3333, 1.0, 0.4222], ["Ga", 0.1667, 0.1667, 0.4222], ["Ga", 0.3333, 0.5, 0.4222], ["Ga", 0.5, 0.8333, 0.4222], ["Ga", 0.5, 0.3333, 0.4222], ["Ga", 0.6667, 0.6667, 0.4222], ["Ga", 0.8333, 1.0, 0.4222], ["Ga", 0.6667, 0.1667, 0.4222], ["Ga", 0.8333, 0.5, 0.4222], ["Ga", 0.0, 0.8333, 0.4222], ["Ga", 1.0, 0.3333, 0.4222], ["N", 0.0, 0.5, 0.4089], ["N", 0.1667, 0.8333, 0.4089], ["N", 0.0, 0.0, 0.4089], ["N", 0.1667, 0.3333, 0.4089], ["N", 0.3333, 0.6667, 0.4089], ["N", 0.3333, 0.1667, 0.4089], ["N", 0.5, 0.5, 0.4089], ["N", 0.6667, 0.8333, 0.4089], ["N", 0.5, 0.0, 0.4089], ["N", 0.6667, 0.3333, 0.4089], ["N", 0.8333, 0.6667, 0.4089], ["N", 0.8333, 0.1667, 0.4089], ["Ga", 0.0, 0.5, 0.3681], ["Ga", 0.1667, 0.8333, 0.3681], ["Ga", 0.0, 0.0, 0.3681], ["Ga", 0.1667, 0.3333, 0.3681], ["Ga", 0.3333, 0.6667, 0.3681], ["Ga", 0.3333, 0.1667, 0.3681], ["Ga", 0.5, 0.5, 0.3681], ["Ga", 0.6667, 0.8333, 0.3681], ["Ga", 0.5, 0.0, 0.3681], ["Ga", 0.6667, 0.3333, 0.3681], ["Ga", 0.8333, 0.6667, 0.3681], ["Ga", 0.8333, 0.1667, 0.3681], ["N", 0.1667, 0.6667, 0.3548], ["N", 0.3333, 1.0, 0.3548], ["N", 0.1667, 0.1667, 0.3548], ["N", 0.3333, 0.5, 0.3548], ["N", 0.5, 0.8333, 0.3548], ["N", 0.5, 0.3333, 0.3548], ["N", 0.6667, 0.6667, 0.3548], ["N", 0.8333, 1.0, 0.3548], ["N", 0.6667, 0.1667, 0.3548], ["N", 0.8333, 0.5, 0.3548], ["N", 0.0, 0.8333, 0.3548], ["N", 1.0, 0.3333, 0.3548], ["H", 0.3333, 1.0, 0.3335], ["H", 0.1667, 0.1667, 0.3335], ["H", 0.3333, 0.5, 0.3335], ["H", 0.5, 0.8333, 0.3335], ["H", 0.6667, 0.6667, 0.3335], ["H", 0.6667, 0.1667, 0.3335], ["H", 0.8333, 0.5, 0.3335], ["H", 0.0, 0.8333, 0.3335], ["H", 1.0, 0.3333, 0.3335], ["Ga", 0.9998, 0.5007, 0.9997], ["Ga", 0.1661, 0.8283, 0.9986], ["Ga", 0.999, 0.9957, 0.0004], ["Ga", 0.1626, 0.3328, 0.0093], ["Ga", 0.33, 0.6661, 0.0], ["Ga", 0.329, 0.1689, 0.9996], ["Ga", 0.4955, 0.4994, 0.9999], ["Ga", 0.6701, 0.8337, 0.9988], ["Ga", 0.4992, 0.0053, 0.9988], ["Ga", 0.6646, 0.3326, 0.9975], ["Ga", 0.8289, 0.6625, 0.9983], ["Ga", 0.8329, 0.1651, 0.0014], ["N", 0.1652, 0.6646, 0.0141], ["N", 0.33, 0.001, 0.0123], ["N", 0.1632, 0.165, 0.0144], ["N", 0.3308, 0.5005, 0.0146], ["N", 0.5013, 0.8361, 0.0119], ["N", 0.4992, 0.3337, 0.0127], ["N", 0.6645, 0.6653, 0.0129], ["N", 0.8338, 0.9983, 0.0138], ["N", 0.6663, 0.1683, 0.0131], ["N", 0.8302, 0.4978, 0.0123], ["N", 0.9978, 0.8278, 0.0129], ["N", 0.9968, 0.3339, 0.015], ["Ga", 0.1663, 0.6667, 0.054], ["Ga", 0.3327, 0.9994, 0.0533], ["Ga", 0.1664, 0.1641, 0.0552], ["Ga", 0.3355, 0.5026, 0.0553], ["Ga", 0.5011, 0.8347, 0.0531], ["Ga", 0.5008, 0.3336, 0.0534], ["Ga", 0.6674, 0.6672, 0.0535], ["Ga", 0.8331, 0.9992, 0.054], ["Ga", 0.6658, 0.1672, 0.0536], ["Ga", 0.8322, 0.4998, 0.0532], ["Ga", 0.9996, 0.8314, 0.0534], ["Ga", 0.9974, 0.3339, 0.0555], ["N", 0.0, 0.5, 0.0674], ["N", 0.1667, 0.8333, 0.0674], ["N", 0.0, 0.0, 0.0674], ["N", 0.1667, 0.3333, 0.0674], ["N", 0.3333, 0.6667, 0.0674], ["N", 0.3333, 0.1667, 0.0674], ["N", 0.5, 0.5, 0.0674], ["N", 0.6667, 0.8333, 0.0674], ["N", 0.5, 0.0, 0.0674], ["N", 0.6667, 0.3333, 0.0674], ["N", 0.8333, 0.6667, 0.0674], ["N", 0.8333, 0.1667, 0.0674], ["Ga", 0.0, 0.5, 0.1082], ["Ga", 0.1667, 0.8333, 0.1082], ["Ga", 0.0, 0.0, 0.1082], ["Ga", 0.1667, 0.3333, 0.1082], ["Ga", 0.3333, 0.6667, 0.1082], ["Ga", 0.3333, 0.1667, 0.1082], ["Ga", 0.5, 0.5, 0.1082], ["Ga", 0.6667, 0.8333, 0.1082], ["Ga", 0.5, 0.0, 0.1082], ["Ga", 0.6667, 0.3333, 0.1082], ["Ga", 0.8333, 0.6667, 0.1082], ["Ga", 0.8333, 0.1667, 0.1082], ["N", 0.1667, 0.6667, 0.1216], ["N", 0.3333, 1.0, 0.1216], ["N", 0.1667, 0.1667, 0.1216], ["N", 0.3333, 0.5, 0.1216], ["N", 0.5, 0.8333, 0.1216], ["N", 0.5, 0.3333, 0.1216], ["N", 0.6667, 0.6667, 0.1216], ["N", 0.8333, 1.0, 0.1216], ["N", 0.6667, 0.1667, 0.1216], ["N", 0.8333, 0.5, 0.1216], ["N", 0.0, 0.8333, 0.1216], ["N", 1.0, 0.3333, 0.1216], ["Ga", 0.1667, 0.6667, 0.1623], ["Ga", 0.3333, 1.0, 0.1623], ["Ga", 0.1667, 0.1667, 0.1623], ["Ga", 0.3333, 0.5, 0.1623], ["Ga", 0.5, 0.8333, 0.1623], ["Ga", 0.5, 0.3333, 0.1623], ["Ga", 0.6667, 0.6667, 0.1623], ["Ga", 0.8333, 1.0, 0.1623], ["Ga", 0.6667, 0.1667, 0.1623], ["Ga", 0.8333, 0.5, 0.1623], ["Ga", 0.0, 0.8333, 0.1623], ["Ga", 1.0, 0.3333, 0.1623], ["N", 0.0, 0.5, 0.1757], ["N", 0.1667, 0.8333, 0.1757], ["N", 0.0, 0.0, 0.1757], ["N", 0.1667, 0.3333, 0.1757], ["N", 0.3333, 0.6667, 0.1757], ["N", 0.3333, 0.1667, 0.1757], ["N", 0.5, 0.5, 0.1757], ["N", 0.6667, 0.8333, 0.1757], ["N", 0.5, 0.0, 0.1757], ["N", 0.6667, 0.3333, 0.1757], ["N", 0.8333, 0.6667, 0.1757], ["N", 0.8333, 0.1667, 0.1757], ["Ga", 0.0, 0.5, 0.2164], ["Ga", 0.1667, 0.8333, 0.2164], ["Ga", 0.0, 0.0, 0.2164], ["Ga", 0.1667, 0.3333, 0.2164], ["Ga", 0.3333, 0.6667, 0.2164], ["Ga", 0.3333, 0.1667, 0.2164], ["Ga", 0.5, 0.5, 0.2164], ["Ga", 0.6667, 0.8333, 0.2164], ["Ga", 0.5, 0.0, 0.2164], ["Ga", 0.6667, 0.3333, 0.2164], ["Ga", 0.8333, 0.6667, 0.2164], ["Ga", 0.8333, 0.1667, 0.2164], ["N", 0.1667, 0.6667, 0.2298], ["N", 0.3333, 1.0, 0.2298], ["N", 0.1667, 0.1667, 0.2298], ["N", 0.3333, 0.5, 0.2298], ["N", 0.5, 0.8333, 0.2298], ["N", 0.5, 0.3333, 0.2298], ["N", 0.6667, 0.6667, 0.2298], ["N", 0.8333, 1.0, 0.2298], ["N", 0.6667, 0.1667, 0.2298], ["N", 0.8333, 0.5, 0.2298], ["N", 0.0, 0.8333, 0.2298], ["N", 1.0, 0.3333, 0.2298], ["H", 0.3333, 1.0, 0.251], ["H", 0.1667, 0.1667, 0.251], ["H", 0.3333, 0.5, 0.251], ["H", 0.5, 0.8333, 0.251], ["H", 0.6667, 0.6667, 0.251], ["H", 0.6667, 0.1667, 0.251], ["H", 0.8333, 0.5, 0.251], ["H", 0.0, 0.8333, 0.251], ["H", 1.0, 0.3333, 0.251], ["O", 0.1732, 0.9589, 0.8426], ["Y", 0.4556, 0.1707, 0.9366], ["O", 0.8789, 0.1799, 0.6233], ["O", 0.962, 0.6625, 0.8293], ["Y", 0.9612, 0.6945, 0.7032], ["O", 0.1128, 0.6261, 0.6935], ["O", 0.6573, 0.3195, 0.9587], ["O", 0.4568, 0.0144, 0.7319], ["O", 0.3663, 0.4818, 0.6785], ["O", 0.3282, 0.668, 0.9623], ["O", 0.8061, 0.1243, 0.8473], ["Y", 0.5295, 0.6155, 0.818], ["O", 0.4762, 0.5282, 0.8584], ["O", 0.9638, 0.41, 0.8441], ["Y", 0.9865, 0.2727, 0.8777], ["Y", 0.9603, 0.5755, 0.8718], ["O", 0.8232, 0.6794, 0.6211], ["O", 0.0627, 0.32, 0.7299], ["O", 0.8759, 0.0354, 0.6719], ["Y", 0.1078, 0.0318, 0.8843], ["O", 0.8153, 0.4756, 0.6816], ["O", 0.8003, 0.1335, 0.9055], ["O", 0.4943, 0.2228, 0.8374], ["Y", 0.9999, 0.8159, 0.9386], ["O", 0.6831, 0.1795, 0.6804], ["O", 0.3159, 0.1357, 0.6236], ["Ti", 0.1698, 0.9822, 0.6471], ["Y", 0.9216, 0.0516, 0.8189], ["O", 0.9024, 0.8948, 0.9051], ["O", 0.417, 0.4018, 0.7982], ["Y", 0.1917, 0.7126, 0.6506], ["O", 0.7739, 0.6929, 0.7281], ["Y", 0.7297, 0.2675, 0.8356], ["Y", 0.5781, 0.2081, 0.7592], ["O", 0.7319, 0.2415, 0.7913], ["Y", 0.8327, 0.3168, 0.9373], ["O", 0.9761, 0.9034, 0.7945], ["O", 0.4983, 0.0208, 0.9602], ["Y", 0.5512, 0.5344, 0.7121], ["Y", 0.9214, 0.273, 0.7665], ["O", 0.1554, 0.7987, 0.9611], ["Y", 0.2545, 0.4286, 0.7737], ["O", 0.9987, 0.4808, 0.9622], ["Y", 0.2608, 0.9143, 0.755], ["O", 0.184, 0.7976, 0.7945], ["O", 0.4895, 0.3894, 0.9161], ["Y", 0.8994, 0.8842, 0.75], ["O", 0.6544, 0.8258, 0.6234], ["O", 0.1549, 0.1314, 0.6663], ["O", 0.0686, 0.1455, 0.8529], ["Ti", 0.0213, 0.1707, 0.6477], ["O", 0.0146, 0.5254, 0.6252], ["O", 0.0069, 0.0051, 0.6234], ["O", 0.2916, 0.9558, 0.6684], ["Y", 0.3185, 0.1903, 0.8129], ["Y", 0.2038, 0.4888, 0.7037], ["Y", 0.5179, 0.3625, 0.8719], ["O", 0.2551, 0.4992, 0.911], ["O", 0.0927, 0.19, 0.912], ["Y", 0.8825, 0.0358, 0.9352], ["O", 0.0786, 0.7696, 0.8997], ["O", 0.0664, 0.2178, 0.7911], ["O", 0.0838, 0.4787, 0.7773], ["Y", 0.6303, 0.6234, 0.9346], ["O", 0.358, 0.1069, 0.777], ["O", 0.0236, 0.3116, 0.672], ["Y", 0.3478, 0.3101, 0.6522], ["O", 0.3742, 0.5268, 0.7357], ["Y", 0.874, 0.1645, 0.7063], ["O", 0.578, 0.7521, 0.9064], ["Y", 0.4799, 0.6668, 0.6492], ["O", 0.978, 0.4461, 0.9048], ["O", 0.8589, 0.1758, 0.964], ["O", 0.6952, 0.3379, 0.6225], ["Y", 0.4741, 0.9815, 0.688], ["Ti", 0.6767, 0.3269, 0.7005], ["Y", 0.6863, 0.5049, 0.6458], ["O", 0.7663, 0.2705, 0.7305], ["O", 0.5923, 0.3682, 0.7308], ["Y", 0.3783, 0.6466, 0.879], ["O", 0.3236, 0.6716, 0.6221], ["Y", 0.4964, 0.8399, 0.9412], ["O", 0.0104, 0.9891, 0.9627], ["Y", 0.6933, 0.9218, 0.8709], ["O", 0.8457, 0.0446, 0.7447], ["O", 0.7208, 0.8343, 0.832], ["Y", 0.8651, 0.3403, 0.6473], ["Y", 0.1348, 0.5888, 0.8157], ["O", 0.0736, 0.8649, 0.734], ["O", 0.1992, 0.666, 0.8601], ["O", 0.6831, 0.8379, 0.96], ["Y", 0.8297, 0.8443, 0.6497], ["O", 0.6612, 0.6598, 0.6723], ["O", 0.4968, 0.4865, 0.6237], ["Y", 0.2899, 0.3533, 0.9336], ["O", 0.3346, 0.0973, 0.8962], ["O", 0.4664, 0.5104, 0.9629], ["Ti", 0.0659, 0.8312, 0.8153], ["O", 0.3165, 0.1946, 0.962], ["O", 0.0115, 0.8261, 0.6674], ["Y", 0.3053, 0.8898, 0.8739], ["O", 0.3376, 0.5998, 0.8079], ["O", 0.1628, 0.8486, 0.6207], ["O", 0.4051, 0.7741, 0.676], ["O", 0.5379, 0.3439, 0.6783], ["O", 0.3438, 0.7961, 0.9103], ["O", 0.1734, 0.3078, 0.6246], ["Y", 0.1582, 0.6234, 0.9313], ["O", 0.7298, 0.4191, 0.8702], ["O", 0.489, 0.8748, 0.8622], ["O", 0.8134, 0.6563, 0.9593]]}, "definitions": "The barrier for holes is the channel's valence edge less the insulator's, and that for electrons is the insulator's conduction edge less the channel's. By our own rule, the glass's valence edge passes over one filled level for every 20 anions, which in oxides usually puts it 0.2 to 0.7 eV under the highest, and with nitrogen can put it further. Its conduction edge passes over up to as many empty levels that are spread over fewer than ten atoms.", "run_times": ["r²SCAN and HSE06 on the channel's crystal (4 atoms): 11 s on 16 vCPUs (Intel Xeon).", "melt, quench and vibrations of the glass with PET-MAD, 6 runs (102 atoms): 833 to 969 s each on 4 vCPUs (Intel Xeon).", "r²SCAN relaxation of the glass in the DFT code, 6 runs (102 atoms): 126 to 508 s each on 16 vCPUs (AMD EPYC, Intel Xeon).", "levels of the glass in the DFT code, once with HSE06 and twice with dielectric-dependent PBE0, 6 runs (102 atoms): 222 to 388 s each on 16 vCPUs (AMD EPYC, Intel Xeon).", "melt and quench of the insulator on the channel with PET-MAD, 10 runs (279 atoms): 524 to 1,206 s each on 16 vCPUs (AMD EPYC, Intel Xeon).", "r²SCAN relaxation of the stack in the DFT code, 10 runs (369 atoms): 256 to 1,077 s each on 16 vCPUs (AMD EPYC, Intel Xeon)."]}